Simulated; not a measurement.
{"formula": "CoFe2Se4", "space_group": "C2/m", "property": "electric field gradients and quadrupole couplings", "method": {"name": "r²SCAN", "program": "dft", "known_error": "In our tests on 74 crystals, none a known magnet or with a U, 83 quadrupole couplings lay typically 10% from the measured ones, but small ones can be far off, and in four salts with nearly degenerate d orbitals Fe's Mössbauer splittings were mostly 1.6 to 3 times too large."}, "notes": ["The gradients are for atoms at rest. Vzz is the tensor's principal value of largest size. A coupling is the size of eQVzz/h, for the isotope's tabulated quadrupole moment Q (Stone, IAEA, INDC(NDS)-0833, 2021). A site's number counts its element's sites in the structure's order.", "The gradients are those of the magnetic state, whose order, uneven filling of the orbitals or slight distortion can give a site a gradient or an asymmetry that the structure's symmetry forbids. Where it makes a site's atoms differ, the largest is given. An NQR line leaves out the hyperfine field of that order, which would split it.", "The remaining notes are on the crystal's structure and ground state.", "Without a U, r²SCAN can turn an insulating sulfide or selenide with moments into a metal, as r²SCAN did GaV₄S₈ in our tests, though most such metals had no gap in HSE06 either.", "r²SCAN can give a metal moments that are too large, or that the real one lacks, and can choose the wrong order."], "caution": "Some of these results are doubtful; see the notes after them.", "values": {"sites": {"Co": {"Vzz_1e21_V_per_m2": 2.52, "asymmetry": 0.7, "Vzz_axis": "towards a neighbouring Se", "isotope": "59Co", "quadrupole_coupling_size_MHz": 25.6, "highest_NQR_line_MHz": 5.19}, "Fe": {"Vzz_1e21_V_per_m2": 4.17, "asymmetry": 0.91}, "Se1": {"Vzz_1e21_V_per_m2": -9.55, "asymmetry": 0.58}, "Se2": {"Vzz_1e21_V_per_m2": -8.61, "asymmetry": 0.8}}}, "structure": {"cell": {"a": 14.814, "b": 3.374, "c": 7.091, "beta": 128.98}, "sites": [["Co", "2a", 0, 0, 0], ["Fe", "4i", 0.2282, 0, 0.3086], ["Se", "4i", 0.1222, 0, 0.4728], ["Se", "4i", 0.3797, 0, 0.0139]], "relaxed_in": "r²SCAN", "starting_structure": "a calculated one from the Materials Project"}, "ground_state": {"method": "r²SCAN", "program": "dft", "energy_above_hull_meV_per_atom": 99, "magnetic_order": "antiferromagnetic", "kind_of_order_is_decided_in_this_method": false}, "notes_on_the_results": {"notes": ["By Löwdin's projections, Co's d orbitals hold 7.76 electrons, and dxy + dx²−y² − (dxz + dyz)/2 − dz² is +0.04, with z along the axis of Vzz. These counts move charge from anions to cations, so they compare only between sites with like neighbours, and to about 0.03 electron. A positive imbalance makes Vzz more positive, but uneven p orbitals, which aren't counted, often outweigh it.", "At Fe, Se1 and Se2, a coarser mesh of k-points may change the gradient by up to a quarter, or by 0.04 × 10²¹ V/m² where it is small.", "Where the asymmetry is near 1, Vzz's sign and axis say little.", "The remaining notes are on the crystal's structure and ground state.", "The crystal's relaxation moved far from the starting structure.", "Another structure of this formula, one from the Materials Project in space group Cm, lies 8 meV per atom below the crystal.", "The magnetic order is undecided, since the lowest states are too close to rank with confidence.", "In its magnetic order, a distortion strains the crystal by up to 0.3% and shifts atoms by up to 0.03 Å, which is averaged out in the structure that is given."]}, "run_times": {"this_property": ["r²SCAN single point with electric field gradients, 2 runs (14 atoms, spin-polarised): 2.4 min (360 k-points) and 3.8 min (770 k-points) on 16 vCPUs (AMD EPYC).", "r²SCAN single point (14 atoms, 384 k-points, spin-polarised): 4.8 min on 16 vCPUs (Intel Xeon).", "Together these used 2.9 vCPU-hours."]}}